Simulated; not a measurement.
{"formula": "ScHfZr2", "space_group": "R3m", "property": "plasma frequency and Fermi velocity", "method": {"name": "r²SCAN", "program": "The DFT code and BoltzTraP2 26.3.1", "known_error": "In our tests on 28 metals, its plasma frequencies missed the measured ones by 13% in the median and were mostly too high, most of all in the magnets Fe and FeSn, at 1.7 and 2.6 times the measured."}, "notes": ["BoltzTraP2 interpolated the bands from 198 irreducible k-points. The sums over the Fermi surface are at 300 K, without spin–orbit coupling. The plasma frequency is Drude's, unscreened. All electrons are taken to have one mean free path λ, which isn't calculated. Correlations that make electrons heavier are left out.", "These are the figures of the magnetic order that is given, and can change much with that order."], "caution": "The crystal's structure or ground state is in some doubt; see the notes after the results.", "structure": {"cell": {"a": 3.224, "c": 31.314}, "sites": [["Sc", "3a", 0, 0, 0], ["Hf", "3a", 0, 0, 0.1669], ["Zr", "3a", 0, 0, 0.5815], ["Zr", "3a", 0, 0, 0.7527]], "relaxed_in": "r²SCAN", "starting_structure": "a calculated one from the Alexandria database"}, "values": {"plasma_frequency_eV": 3.75, "rms_fermi_velocity_1e5_m_per_s": 3.46, "resistivity_times_mean_free_path_1e-16_ohm_m2": 12.8, "lowest_plasma_frequency_eV": 2.54, "highest_plasma_frequency_eV": 4.22, "resistivity_times_mean_free_path_along_best_axis_1e-16_ohm_m2": 10.3, "resistivity_times_mean_free_path_along_worst_axis_1e-16_ohm_m2": 25.2, "spin_polarisation_of_current_percent": 9}, "ground_state": {"method": "r²SCAN", "program": "dft", "energy_above_hull_meV_per_atom": 70, "magnetic_order": "ferromagnetic"}, "notes_on_the_results": {"notes": ["The plasma frequency is 4.22 eV in the ab plane and 2.54 along c, with a root mean square of 3.75.", "The resistivity times λ is 10.3 × 10⁻¹⁶ Ω m² in the ab plane and 25.2 along c, with a harmonic mean of 12.8.", "The mean plasma frequency is 2.77 eV for the majority spin and 2.52 eV for the minority spin, which add in squares. In these sums the two spins have 0.55 and 0.51 states per eV and atom, with root-mean-square velocities of 3.54 and 3.36 × 10⁵ m/s. With one relaxation time, the current's spin polarisation is 9%, in favour of the majority spin.", "The remaining notes are on the crystal's structure and ground state.", "DFT often gives a metal weak moments that the real one lacks, so this one's may not be real."]}, "run_times": {"this_property": ["r²SCAN single point with band energies, 3 runs (4 atoms, 2,646 k-points, spin-polarised): from 23 s (bands at 88 k-points) to 68 s (bands at 320 k-points) on 16 vCPUs, summing to 2.0 min.", "BoltzTraP2, band interpolation and Boltzmann transport, 2 runs (4 atoms, 13 bands): 6 s (88 irreducible k-points) and 8 s (198 irreducible k-points) on 4 vCPUs (AMD EPYC).", "Together these used 33 vCPU-minutes."]}}